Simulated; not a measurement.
{"property": "binding of a point defect to a dislocation", "host": "GaAs", "host_structure": "zinc-blende", "dislocation": "90° Shockley partial", "burgers_vector": "1/6⟨112⟩, 2.31 Å long", "line": "⟨110⟩", "glide_plane": "{111}", "core": "Ga core", "form": "glide set, with the double-period reconstruction", "defect": "Fe in place of Ga", "series": ["Substitutes for Ga, and its vacancy, at the 90° Shockley partial (Ga core; double period) in GaAs, by defect", "Fe in place of Ga at the dislocations of GaAs, by dislocation"], "definition": "The defect's energy in the perfect crystal less that at its best place found at the core, each over the same cell without it, so that a positive value means attraction. The defect is defined by the atoms added and removed, and may take any shape. The main value has the Fermi level at the middle of each method's own gap, and on each side the charge that HSE06 makes stable there, among those found. The cores' own bands keep their filling.", "cell": "A periodic cell of 576 atoms, 16.0 Å long along the line, has two straight dislocations of opposite sign, joined by a ribbon of intrinsic stacking fault. Each lies 20 Å from the nearest other, and the cell was strained to cancel its mean stress, except along the line. The two cores are chemically unlike, and can carry opposite charges, which shifts each one's electrostatic potential. One dislocation takes the defect.", "method": "Plane-wave PAW DFT in our DFT code, at 0 K, with no vibrations or spin–orbit coupling. Every run has a cutoff of 330 eV (the middle of its fade, and below the program's default for many elements), with our DFT code's larger frozen core for As, and Gaussian smearing of 0.01 eV. r²SCAN relaxed the structures, at its own lattice. The values in HSE06 and a dielectric-dependent r²SCAN hybrid (8.6% exact exchange, which is 1/ε∞ in r²SCAN) are single points on those. Each supercell's energy follows our DFT code's search for lower electronic states, magnetic ones included. The reference is a perfect supercell of 576 atoms with the same length along the line. Forces are under 0.02 eV/Å, at the k-point (¼, ¼, ¼). Charged cells have Kumagai and Oba's correction, with r²SCAN's static permittivity (a mean of 13.7), and the two cells are aligned by the potential at the atoms farthest from the cores. A charge counts only where our own test finds its carriers bound to the defect, and not spread through the cell or along a core. A carrier that only a hybrid's own relaxation would trap is missed.", "search": "At the core the learned potential PET-OMat made 64 relaxations, from unlike sites and from random leaps. At each charge of the main search another learned potential relaxed 44 starts. DFT relaxed 18 structures: the lowest of those and some sites picked for their strain or bonding, and at other charges its own lowest and some with a bond opened. The perfect crystal was searched likewise, with 4 in DFT.", "known_errors": "This kind of calculation missed its small check against measurements. In Si, r²SCAN binds neutral O 44% and neutral B 90% more strongly than measured, and neutral Au 53% more weakly, though measurements average over sites. A weaker check of sites, mostly against images of nitride alloys, passed with 9 of 10: in eight cases in GaN, AlN and diamond (four from one experiment) r²SCAN puts the solute on the observed side of the core, as its size alone would, and in GaN it picks the dislocation that gathers more Al, but not the one that gathers more Mg. Binding energies in other hosts, and the charge levels, are unchecked. In 15 repeats, a cell with 1.8 times the atoms changed r²SCAN's binding by 0.025 eV (3%) on average, and by up to 0.08 eV (20%) for a charged dopant in GaAs. In 5, a longer line changed it by 0.016 eV (1%) on average. In 29 random cases, two searches from different seeds, one twice as wide and neither with exchanges of atoms, gave main values within 0.05 eV in 25. For a vacancy and an interstitial in SiC they differed by 0.6 and 0.7 eV (19 and 66%). In 6 cases the energy at some charge differed by over 0.1 eV, so the other charges and the levels are less sure. On 67 bindings in 14 semiconductors, r²SCAN in VASP differed by 0.024 eV (2%) on average, and at most by 0.18 eV (43%), for Cu in InP. That leaves out five in which VASP ended in another spin state, and those in which it gave no value. In 58 tests of r²SCAN, PBEsol and RPBE on small cells, these settings gave forces within 0.5% of those at 600 eV with the default cores.", "doubts": ["A charged defect's binding here includes the electrostatic potential of a charged line, which depends on the distance to the other core, and in a real crystal on its screening."], "charge": {"at_the_core": -1, "in_the_perfect_crystal": -1}, "binding_energy_eV": {"r²SCAN": 0.09, "HSE06": 0.12, "dielectric-dependent r²SCAN hybrid": 0.11}, "agreement": "All find attraction. They span 0.03 eV, or 28% of their mean size.", "by_charge": {"+2": {"r²SCAN at the core": "3 As + 1 Ga at 2.36–2.78 Å, 3.0 μB, but not stable while the clean core is neutral, so the core itself may hold these carriers", "r²SCAN in the perfect crystal": "not calculated"}, "+1": {"r²SCAN at the core": "3 As + 1 Ga at 2.36–2.77 Å, 4.0 μB", "r²SCAN in the perfect crystal": "leaves holes in a band"}, "0": {"r²SCAN at the core": "3 As + 1 Ga at 2.35–2.56 Å, 3.0 μB", "r²SCAN in the perfect crystal": "4 As at 2.43 Å, 5.0 μB", "binding_eV": {"r²SCAN": 0.17, "HSE06": 0.37}}, "−1": {"r²SCAN at the core": "4 As at 2.45–2.51 Å, 4.0 μB", "r²SCAN in the perfect crystal": "4 As at 2.42 Å, 4.0 μB", "binding_eV": {"r²SCAN": 0.09, "HSE06": 0.12}}, "−2": {"r²SCAN at the core": "not calculated", "r²SCAN in the perfect crystal": "4 As at 2.37 Å, 3.0 μB, and metastable, as freeing carriers to a band gains 0.41 eV"}}, "charge_levels": {"about": "Transitions between the charges that count, in eV above the perfect crystal's valence edge, so with no shallow, hydrogen-like ones. HSE06 has only the charges that r²SCAN makes stable, or nearly so, in or near its gap, at the core or in the crystal. The core's are given only within the window in which the clean core stays neutral, as judged by the clean array's bands and by opening a bond to trap two carriers. Here it's narrowed by a deeper trap, which separate runs found by relaxing a guest's charged form without the guest.", "r²SCAN": {"crystal's_gap": 0.96, "in_the_perfect_crystal": {"0/−1": 0.48}, "window": [0.25, 0.82], "at_the_core": {"+1/−1": 0.56}, "binding_eV_with_the_Fermi_level_at_the_window's_ends": [0.48, 0.09]}, "HSE06": {"crystal's_gap": 1.36, "in_the_perfect_crystal": {"0/−1": 0.36}, "window": [0.48, 1.19], "at_the_core": {"+1/−1": 0.66}, "binding_eV_with_the_Fermi_level_at_the_window's_ends": [0.48, 0.12]}}, "by_place": {"about": "r²SCAN's binding at each unlike place that it relaxed, with the charge 0 there and in the perfect crystal.", "columns": ["x from the core's middle (Å)", "y", "the clean site's volume (% over the crystal's)", "nearest atoms", "binding (eV)"], "rows": [[-0.6, 0.6, -0.3, "3 As + 1 Ga at 2.35–2.56 Å, with 3 μB, for 5 in the crystal", 0.17], [-0.2, -2.8, 6.9, "4 As at 2.43–2.51 Å", 0.17], [0.4, 0.6, 0.2, "3 As + 1 Ga at 2.34–2.58 Å, with 3 μB, for 5 in the crystal", 0.15], [9.2, -9.4, 0.1, "4 As at 2.43 Å", 0.01, "between the dislocations"], [2.2, 3.8, -5.1, "4 As at 2.39–2.42 Å", -0.03]]}, "structures_in_r²SCAN": {"about": "Of the main states. Atoms are given in Å from the guest, with z along the line, and at the core y normal to {111}. The crystal's nearest neighbours are 2.45 Å apart. A Löwdin charge depends on its basis, and suits only a comparison of the two places.", "clean_core": {"period_ang": 8.02, "in_8.02_ang_of_line": {"rings_of_3_4_5_or_7_atoms": {"5": 4, "7": 8}, "atoms_without_their_four_usual_neighbours": {"Ga bonded to 3 As and 1 Ga": 4}}, "shortest_and_longest_bonds_ang": {"Ga–As": [2.4, 2.6], "Ga–Ga": [2.47, 2.47]}, "least_and_greatest_bond_angle_deg": [92, 136]}, "at_the_core": {"ang_from_the_core's_middle": 2.7, "side": "away from the extra half-plane (stretched)", "clean_site's_Voronoi_volume_percent_over_the_crystal's": 6.9, "clean_site's_neighbours": {"As": 4}, "electron's_potential_energy_at_the_clean_site_over_the_far_atoms'_eV": 0.1, "nearest_atoms": "4 As at 2.45–2.51 Å", "ang_off_its_site": 0.07, "host_atoms_that_moved_over_0.3_bonds": 0, "Lowdin_charge_e": 0.96, "moment_added_to_the_cell_muB": 4.0, "guest's_Hirshfeld_moment_muB": 3.36, "charge_correction_eV": 0.05, "atoms": ["Fe 0.00 0.00 0.00", "As -0.75 2.32 -0.32", "As -2.31 -0.86 0.10", "As 1.38 -0.81 -1.89", "As 1.40 -0.84 1.91", "Ga 0.73 3.30 1.34", "Ga 0.36 -0.04 3.96", "Ga 0.36 -0.03 -3.99", "Ga -2.26 -3.31 0.10", "Ga -3.56 -0.08 -1.88", "Ga 1.33 -3.27 -1.94", "Ga 1.34 -3.29 2.04", "Ga -3.52 -0.06 2.10", "Ga 3.76 -0.07 -1.90", "Ga -0.58 3.34 -2.59", "Ga 3.80 -0.10 2.07", "Ga -2.97 3.18 0.12"]}, "in_the_perfect_crystal": {"nearest_atoms": "4 As at 2.42 Å", "ang_off_its_site": 0.0, "host_atoms_that_moved_over_0.3_bonds": 0, "Lowdin_charge_e": 0.96, "moment_added_to_the_cell_muB": 4.0, "guest's_Hirshfeld_moment_muB": 3.33, "charge_correction_eV": 0.05, "atoms": ["Fe 0.00 0.00 0.00", "As 1.15 -0.81 1.97", "As -0.01 2.42 0.00", "As -2.29 -0.80 0.00", "As 1.15 -0.81 -1.97", "Ga 0.02 -0.02 3.98", "Ga -2.32 -3.24 0.00", "Ga 2.28 3.26 0.00", "Ga 0.03 -0.02 -3.98", "Ga -3.47 -0.02 1.97", "Ga -1.14 3.28 1.97", "Ga -3.47 -0.02 -1.98", "Ga -1.14 3.28 -1.98", "Ga 3.45 -0.02 2.01", "Ga 1.17 -3.25 2.01", "Ga 3.45 -0.02 -2.02", "Ga 1.17 -3.24 -2.02"]}}, "run_times": ["r²SCAN relaxation of the host alone in the dipole's cell, with a search for lower electronic states, in our DFT code (576 atoms): 49 s on one H100.", "a search of a defect's sites and shapes, with the learned potential PET-OMat, 2 runs (576 atoms): 202 to 334 s each on 16 vCPUs (AMD EPYC).", "r²SCAN relaxation of the defect in the dipole's cell, with a search for lower electronic states, in our DFT code, 7 runs (576 atoms): 100 to 201 s each on one H100.", "r²SCAN relaxation of the defect in the dipole's cell, with a search for lower electronic states, in our DFT code, 11 runs (576 atoms): 101 to 238 s each on one H200.", "relaxations with a learned potential, and not DFT, 8 runs (576 atoms): 3 to 7 s each on one shared H100.", "HSE06 single point of the defect in the dipole's cell, with a search for lower electronic states, in our DFT code, 3 runs (576 atoms): 296 to 491 s each on one H200.", "HSE06 single point of the host alone in the dipole's cell, with a search for lower electronic states, in our DFT code (576 atoms): 87 s on one H200.", "HSE06 single point of the defect in the dipole's cell, with a search for lower electronic states, in our DFT code (576 atoms): 502 s on one H100.", "r²SCAN relaxation of carriers that the clean core traps, in the dipole's cell, with a search for lower electronic states, in our DFT code, 2 runs (576 atoms): 49 to 93 s each on one H200.", "HSE06 single point of carriers that the clean core traps, in the dipole's cell, with a search for lower electronic states, in our DFT code (576 atoms): 87 s on one H200.", "dielectric-dependent r²SCAN hybrid single point of the defect in the dipole's cell, with a search for lower electronic states, in our DFT code (576 atoms): 382 s on one H200.", "dielectric-dependent r²SCAN hybrid single point of the host alone in the dipole's cell, with a search for lower electronic states, in our DFT code (576 atoms): 120 s on one H200.", "r²SCAN relaxation of the host alone in the perfect supercell, with a search for lower electronic states, in our DFT code (576 atoms): 41 s on one H100.", "r²SCAN relaxation of the defect in the perfect supercell, with a search for lower electronic states, in our DFT code, 3 runs (576 atoms): 116 to 162 s each on one H200.", "r²SCAN relaxation of the defect in the perfect supercell, with a search for lower electronic states, in our DFT code (576 atoms): 129 s on one H100.", "HSE06 single point of the defect in the perfect supercell, with a search for lower electronic states, in our DFT code, 2 runs (576 atoms): 608 to 630 s each on one H200.", "HSE06 single point of the host alone in the perfect supercell, with a search for lower electronic states, in our DFT code (576 atoms): 87 s on one H200.", "dielectric-dependent r²SCAN hybrid single point of the defect in the perfect supercell, with a search for lower electronic states, in our DFT code (576 atoms): 501 s on one H200.", "dielectric-dependent r²SCAN hybrid single point of the host alone in the perfect supercell, with a search for lower electronic states, in our DFT code (576 atoms): 114 s on one H200."]}